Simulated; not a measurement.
{"formula": "LaRh3B", "space_group": "Pm-3m", "property": "relaxed structure and formation energy", "method": {"name": "r²SCAN", "program": "dft", "known_error": "On alloys and other crystals with few anions or none in our tests, it missed measured formation enthalpies by 0.05 eV per atom and volumes by 1.5% on average."}, "notes": ["A learned potential took the relaxation's first steps, and DFT finished it. No distortion of lower symmetry was looked for, except any that an order of spins or orbitals brings, so the crystal may be unstable against one.", "The hull is built from a list of measured and predicted phases of these elements, in the same method. Most of those were relaxed by a learned potential and then loosely by DFT, which in a few left the potential's cell as it was.", "In our tests the cohesive energies of 22 transition metals missed by 0.4 eV per atom on average, and a compound carries its elements' errors in proportion.", "The states at the Fermi level are averaged over about 0.1 eV.", "The formation energy is relative to double hcp La, fcc Rh and α-rhombohedral B.", "Our list of phases has no other structure of this formula, so none was compared."], "caution": "Some of these results are doubtful; see the notes after them.", "values": {"formation_energy_eV_per_atom": -0.733, "energy_above_hull_meV_per_atom": 0, "cohesive_energy_eV_per_atom": 6.02, "band_gap_eV": 0.0, "states_at_fermi_level_per_eV_per_atom": 0.57, "unenhanced_sommerfeld_coefficient_mJ_per_K2_per_mol_of_atoms": 1.35, "density_g_per_cm3": 9.86, "volume_Å3_per_atom": 15.44, "magnetic_order": "ferromagnetic", "kind_of_order_is_decided_in_this_method": false, "net_moment_μB_per_formula_unit": 0.55, "dimensions_of_bonding": 3, "is_polar": false, "nearest_neighbours_Å": {"Rh–B": 2.13, "La–Rh": 3.01}, "neighbours": {"La": "12 Rh at 3.01 Å [cuboctahedron]", "Rh": "2 B at 2.13 Å (180° apart), 4 La at 3.01 Å and 8 Rh at 3.01 Å", "B": "6 Rh at 2.13 Å [BRh₆ octahedron]"}, "lowest_mixture_of_other_formulas": [{"formula": "La2Rh9B6", "space_group": "P6/mmm", "share_of_atoms": 0.567, "formation_energy_eV_per_atom": -0.709, "structure_is_from": "the Materials Project"}, {"formula": "LaRh2", "space_group": "Fd-3m", "share_of_atoms": 0.3, "formation_energy_eV_per_atom": -0.731, "structure_is_from": "the Materials Project"}, {"formula": "LaRh3", "space_group": "P6_3/mmc", "share_of_atoms": 0.133, "formation_energy_eV_per_atom": -0.553, "structure_is_from": "the Materials Project"}], "energy_above_that_mixture_meV_per_atom": -38}, "measured": ["Measured at an unlisted temperature: a = 4.242 Å (Takei and Shishido, Journal of the Less Common Metals, 1984; COD 1511211). The relaxed volume is 1.1% larger.", "The measured hardness is 4.2 GPa, by microindentation, on an arc-melted sample (Shishido et al., 2006).", "The measured Sommerfeld coefficient is 15 mJ/K² per mole of formula units, at low temperatures, from the heat capacity, on a polycrystal (Joshi et al., arXiv:0909.0460, 2009).", "Measured: Sommerfeld coefficient 3 mJ/(K² mol of atoms) (at low temperatures, from the heat capacity, on a polycrystal).", "Measured: volume 15.27 Å³/atom (diffraction).", "Measured: volume 15.42 Å³/atom (diffraction)."], "structure": {"cell": {"a": 4.258}, "sites": [["La", "1a", 0, 0, 0], ["Rh", "3c", 0, 0.5, 0.5], ["B", "1b", 0.5, 0.5, 0.5]], "relaxed_in": "r²SCAN", "before_relaxation": {"source": "a measured one from the Crystallography Open Database", "space_group": "Pm-3m", "cell": {"a": 4.242}, "sites": [["La", "1a", 0, 0, 0], ["Rh", "3c", 0, 0.5, 0.5], ["B", "1b", 0.5, 0.5, 0.5]]}}, "notes_on_the_results": {"notes": ["The relaxed crystal is itself among the listed phases, one from the Materials Project, and the Materials Project or the COD lists a sample in its space group.", "The magnetic order is undecided, since the lowest states are too close to rank with confidence. DFT often gives a metal weak moments that the real one lacks, so this one's may not be real."]}, "run_times": {"relaxation_and_ground_state": ["r²SCAN single point, 11 runs: from 2 s (5 atoms, 9×9×9 k-mesh, light settings) to 71 s (10 atoms, 432 k-points, spin-polarised, light settings) on 4 vCPUs, summing to 4.2 min.", "r²SCAN relaxation (5 atoms, 500 k-points, spin-polarised, 4 steps): 26 s on 4 vCPUs (Intel Xeon).", "r²SCAN single point with band energies (5 atoms, 1,024 k-points, bands at 118 k-points, spin-polarised): 17 s on 4 vCPUs (AMD EPYC).", "Together these used 20 vCPU-minutes."]}}